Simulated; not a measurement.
{"formula": "C10H12N2O6S2", "space_group": "P2_1/c", "property": "Bader charges", "method": {"name": "r²SCAN+rVV10, with Bader's analysis of the density", "program": "our DFT code", "known_error": "In our tests on over 100 crystals, our DFT code's and VASP's mean charges of an element differed by 0.01 e in the median, and by about 0.3 e at most, in perchlorates, where our DFT code's match a calculation with all the electrons."}, "notes": ["Sites are numbered by element in the order of the structure's list, and are given only where an element's atoms differ by 0.05 e or more.", "A Bader charge is not an oxidation state: in a salt it's usually smaller, and in an alloy it also counts how the atoms share the space.", "Our own script averages the atoms' charges, and gives any maximum of the density on a bond between two like atoms of a non-metal or metalloid to those atoms.", "The remaining notes are on the crystal's structure and ground state.", "In a crystal of molecules, the gap in r²SCAN+rVV10 was typically 35 to 45% narrower than by G₀W₀ in our tests."], "structure": {"cell": {"a": 10.798, "b": 7.499, "c": 7.164, "beta": 93.81}, "sites": [["C", "4e", -0.008, 0.1178, 0.3282], ["C", "4e", 0.0632, 0.0151, 0.0343], ["C", "4e", 0.0874, 0.0825, 0.2173], ["C", "4e", 0.1318, 0.5875, 0.2357], ["C", "4e", 0.1588, 0.5227, 0.4127], ["H", "4e", 0.0118, 0.1675, 0.4683], ["H", "4e", 0.1819, 0.1086, 0.2702], ["H", "4e", 0.2059, 0.6171, 0.1463], ["H", "4e", 0.4217, 0.6216, 0.0909], ["H", "4e", 0.4219, 0.5872, 0.8525], ["H", "4e", 0.4515, 0.1804, 0.5263], ["O", "4e", 0.3292, 0.1991, 0.0399], ["O", "4e", 0.3404, 0.6093, 0.6488], ["O", "4e", 0.3907, 0.5394, 0.332], ["N", "4e", 0.4748, 0.5876, 0.9815], ["S", "4e", 0.3173, 0.0103, 0.9871]], "relaxed_in": "r²SCAN+rVV10", "starting_structure": "a measured one from the Crystallography Open Database"}, "values": {"mean_charges_e": {"C": -0.05, "H": 0.32, "O": -1.41, "N": -0.83, "S": 3.39}, "charges_of_unlike_sites_e": {"C1": -0.02, "C2": 0.0, "C3": -0.03, "C4": 0.0, "C5": -0.2, "H1": 0.07, "H2": 0.09, "H3": 0.09, "H4": 0.53, "H5": 0.56, "H6": 0.56}, "mean_basin_volumes_Å3": {"C": 10.4, "H": 3.9, "O": 16.9, "N": 12.6, "S": 5.1}}, "ground_state": {"method": "r²SCAN+rVV10", "program": "our DFT code", "energy_above_hull_meV_per_atom": 211, "magnetic_order": "none"}, "run_times": {"this_property": ["Our DFT code, r²SCAN+rVV10 single point with Bader charges (64 atoms, 72 k-points): 25 s on 16 vCPUs (AMD EPYC)."]}}